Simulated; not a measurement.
{"formula": "Ti2MoP2", "space_group": "P4/mbm", "property": "electric field gradients and quadrupole couplings", "method": {"name": "r²SCAN", "program": "dft", "known_error": "In our tests on 74 crystals, 83 quadrupole couplings of various elements lay typically 10% from the measured ones, and within 25% four times in five, though small ones can be far off."}, "notes": ["The gradients are for atoms at rest. Vzz is the tensor's principal value of largest size. A coupling is the size of eQVzz/h, for the isotope's tabulated quadrupole moment Q (Stone, IAEA, INDC(NDS)-0833, 2021)."], "caution": "Some of these results are doubtful; see the notes after them.", "values": {"sites": {"Ti": {"Vzz_1e21_V_per_m2": 1.53, "asymmetry": 0.11, "Vzz_axis": "along c", "isotope": "49Ti", "quadrupole_coupling_size_MHz": 9.16, "highest_NQR_line_MHz": 1.96}, "Mo": {"Vzz_1e21_V_per_m2": -1.4, "asymmetry": 0.0, "isotope": "95Mo", "quadrupole_coupling_size_MHz": 0.745, "highest_NQR_line_MHz": 0.224}, "P": {"Vzz_1e21_V_per_m2": 4.62, "asymmetry": 0.12}}}, "structure": {"cell": {"a": 6.391, "c": 3.453}, "sites": [["Ti", "4g", 0.16, 0.66, 0], ["Mo", "2b", 0, 0, 0.5], ["P", "4h", 0.3607, 0.8607, 0.5]], "relaxed_in": "r²SCAN", "starting_structure": "a calculated one from the Alexandria database"}, "ground_state": {"method": "r²SCAN", "program": "dft", "energy_above_hull_meV_per_atom": 105, "magnetic_order": "none"}, "notes_on_the_results": {"notes": ["At Mo and P, a coarser mesh of k-points may change the gradient by up to a quarter, or by 0.04 × 10²¹ V/m² where it is small."]}, "run_times": {"this_property": ["r²SCAN single point with electric field gradients (10 atoms, 2,754 k-points): 13 s on 16 vCPUs (AMD EPYC).", "r²SCAN single point with electric field gradients (10 atoms, 1,274 k-points): 38 s on 4 vCPUs (Intel Xeon).", "Together these used 6.0 vCPU-minutes."]}}